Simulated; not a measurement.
{"formula": "TiNbRh2", "space_group": "P4/mmm", "property": "electric field gradients and quadrupole couplings", "method": {"name": "r²SCAN", "program": "dft", "known_error": "In our tests on 74 crystals, 83 quadrupole couplings of various elements lay typically 10% from the measured ones, and within 25% four times in five, though small ones can be far off."}, "notes": ["The gradients are for atoms at rest. Vzz is the tensor's principal value of largest size. A coupling is the size of eQVzz/h, for the isotope's tabulated quadrupole moment Q (Stone, IAEA, INDC(NDS)-0833, 2021)."], "caution": "Some of these results are doubtful; see the notes after them.", "structure": {"cell": {"a": 2.924, "c": 7.11}, "sites": [["Ti", "1a", 0, 0, 0], ["Nb", "1b", 0, 0, 0.5], ["Rh", "2h", 0.5, 0.5, 0.2208]], "relaxed_in": "r²SCAN", "starting_structure": "a calculated one from the Open Quantum Materials Database"}, "values": {"sites": {"Ti": {"Vzz_1e21_V_per_m2": 1.05, "asymmetry": 0.0, "isotope": "49Ti", "quadrupole_coupling_size_MHz": 6.29, "highest_NQR_line_MHz": 1.35}, "Nb": {"Vzz_1e21_V_per_m2": -2.19, "asymmetry": 0.0, "Vzz_axis": "along c", "isotope": "93Nb", "quadrupole_coupling_size_MHz": 16.9, "highest_NQR_line_MHz": 2.82}, "Rh": {"Vzz_1e21_V_per_m2": -1.93, "asymmetry": 0.0}}}, "ground_state": {"method": "r²SCAN", "program": "dft", "energy_above_hull_meV_per_atom": 0, "magnetic_order": "none"}, "notes_on_the_results": {"notes": ["By Löwdin's projections, Nb's d orbitals hold 4.22 electrons, and dxy + dx²−y² − (dxz + dyz)/2 − dz² is +0.14, with z along the axis of Vzz. These counts move charge from anions to cations, so they compare only between sites with like neighbours, and to about 0.03 electron. A positive imbalance makes Vzz more positive, but uneven p orbitals, which aren't counted, often outweigh it.", "At Ti and Rh, a coarser mesh of k-points may change the gradient by up to a quarter, or by 0.04 × 10²¹ V/m² where it is small."]}, "run_times": {"this_property": ["r²SCAN single point with electric field gradients (4 atoms, 15,884 k-points): 16 s on 16 vCPUs (AMD EPYC).", "r²SCAN single point with electric field gradients (4 atoms, 6,272 k-points): 21 s on 4 vCPUs (AMD EPYC).", "r²SCAN single point (4 atoms, 3,468 k-points): 18 s on 4 vCPUs (AMD EPYC).", "Together these used 6.9 vCPU-minutes."]}}